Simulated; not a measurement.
{"property": "formation energy of a vacancy, by several methods", "host": "BaO", "host_structure": "rock-salt", "defect": "neutral vacancy of O", "charge": 0, "unpaired_electrons": 0, "definition": "The energy to take one atom of O out of the crystal and into half a free O₂ molecule in its triplet, which each method calculates in a box of 11 Å at Γ, with no empirical correction. The vacancy was relaxed from one slightly shaken start, and no other form or spin was sought. The neutral state needn't be the stable one.", "in_every_method": "The structures are r²SCAN's, in fixed supercells on the host's r²SCAN lattice, and the other methods' values are at those. A method shares the doubts of those that it builds on. There is no zero-point, thermal or spin–orbit term, and the two functionals have no added dispersion term. The values are for supercells with no spin polarisation, and a state with opposite moments on two parts of the defect can be lower.", "check_against_measurements": "The measured energies are few and unsure, and were converted to these references. Those of O vacancies are in MgO, SrO, BaO, Cu₂O and ThO₂, where ThO₂'s is of an ionised vacancy, and the methods agree far better with each other than with MgO's, BaO's and ThO₂'s. Those of F centres are in CsCl, CsBr and CsI.", "methods": [{"method": "r²SCAN", "program": "dft", "how": "Plane-wave PAW DFT at 520 eV, in 216 sites. The structures were relaxed with Γ alone, and the value is from single points with one mean-value k-point.", "known_error": "It missed 5 measured O vacancies by 0.98 eV on average (at worst 1.89 too low), and 3 F centres by 0.27.", "formation_energy_eV": 6.42}, {"method": "HSE06", "program": "dft", "how": "r²SCAN's value, plus the change from r²SCAN to HSE06 in self-consistent single points, in 64 sites at 520 eV with one mean-value k-point.", "known_error": "It missed 5 measured O vacancies by 1.25 eV on average (at worst 2.31 too low), and 3 F centres by 0.53.", "formation_energy_eV": 6.09}, {"method": "RPA+ on r²SCAN's orbitals", "program": "dft", "how": "r²SCAN's value, plus the change from r²SCAN to exact exchange with random-phase correlation and a local short-range correction, evaluated once on r²SCAN's orbitals. That is for the whole cell of 64 sites at 500 eV, without the cores' correlation, at the one k-point (½, ½, 0).", "known_error": "It missed 5 measured O vacancies by 0.90 eV on average (at worst 1.82 too low), and 3 F centres by 0.13.", "doubts": ["Some of these results are doubtful; see the notes after them."], "formation_energy_eV": 6.46, "each_run_with_its_scf": ["29.2 minutes on 32 vCPUs, with 17 GiB", "38.8 minutes on 32 vCPUs, with 16 GiB", "0.5 minutes on 32 vCPUs, with 3 GiB"], "notes_on_the_results": {"doubts": ["r²SCAN's gap at that k-point is only 0.17 eV in one structure, and the RPA is unsure at small gaps.", "r²SCAN's own value at that k-point differs by 0.39 eV from that with the cell's usual sampling, so the defect's levels disperse or its state differs."]}}, {"method": "RPA+ on HSE06's orbitals", "program": "dft", "how": "HSE06's value, plus the change from HSE06 to exact exchange with random-phase correlation and a local short-range correction, evaluated once on HSE06's orbitals. That is for the whole cell of 64 sites at 500 eV, without the cores' correlation, at the one k-point (½, ½, 0).", "known_error": "It missed 5 measured O vacancies by 0.86 eV on average (at worst 1.76 too low), and 3 F centres by 0.12.", "doubts": ["Some of these results are doubtful; see the notes after them."], "formation_energy_eV": 6.52, "each_run_with_its_scf": ["36.6 minutes on 32 vCPUs, with 21 GiB", "28.4 minutes on 32 vCPUs, with 20 GiB", "1.1 minutes on 32 vCPUs, with 3 GiB"], "notes_on_the_results": {"doubts": ["HSE06's own value at that k-point differs by 0.33 eV from that with the cell's usual sampling, so the defect's levels disperse or its state differs."]}}, {"method": "CCSD(T) embedded in RPA+", "program": "dft", "how": "The value in RPA+ on HSE06's orbitals, plus the change when coupled cluster with singles, doubles and perturbative triples replaces it for 56 electrons on and around 1 O and 6 Ba in the perfect crystal, and for the same region with its defect, in the same cell and at the same k-point. It keeps about 8 to 11 virtual natural orbitals for each occupied one, with an MP2 correction for more. The rest of the crystal stays in RPA+. The molecule is wholly in CCSD(T).", "known_error": "It missed 5 measured O vacancies by 0.84 eV on average (at worst 1.71 too low), and 3 F centres by 0.05. More virtual orbitals raised MgO's by 0.03 eV, but a Schottky pair's in NaCl by 0.27. No larger region was tried, and it could move a value by tenths of an eV.", "formation_energy_eV": 6.62, "each_run_with_its_scf_and_rpa": ["57.8 minutes on 32 vCPUs, with 37 GiB", "41.9 minutes on 32 vCPUs, with 35 GiB", "1.1 minutes on 32 vCPUs, with 3 GiB", "3.3 minutes on 32 vCPUs, with 8 GiB"]}], "warnings_in_those_runs": {"correlation_precision": "With these settings, the correlated method runs partly below double precision."}, "structures": {"about": "r²SCAN's places in the smaller cell, in Å, of the atoms near the change, in the perfect crystal and then with each defect. A star marks CCSD(T)'s region.", "unit_cell_ang": [[5.544, 0.0, 0.0], [0.0, 5.544, 0.0], [0.0, 0.0, 5.544]], "supercell_ang": [[11.088, 0.0, 0.0], [0.0, 11.088, 0.0], [0.0, 0.0, 11.088]], "atoms": ["O* 0.00 0.00 0.00 → absent", "Ba* -2.77 0.00 0.00 → -2.87 -0.01 -0.01", "Ba* 0.00 0.00 2.77 → -0.05 -0.05 2.90", "Ba* 0.00 2.77 0.00 → -0.04 2.90 -0.05", "Ba* 0.00 0.00 -2.77 → -0.01 -0.01 -2.87", "Ba* 0.00 -2.77 0.00 → -0.01 -2.87 -0.01", "Ba* 2.77 0.00 0.00 → 2.90 -0.05 -0.05"]}, "run_times": ["r²SCAN relaxation of the crystal, in the DFT code (8 atoms): 13 s on 16 vCPUs (AMD EPYC).", "r²SCAN relaxation, in the DFT code, 3 runs (2 to 215 atoms): 8 to 198 s each on 16 vCPUs (AMD EPYC).", "r²SCAN single point, in the DFT code, 5 runs (2 to 216 atoms): 9 to 173 s each on 16 vCPUs (AMD EPYC).", "HSE06 single point, in the DFT code, 3 runs (2 to 64 atoms): 15 to 68 s each on 16 vCPUs (AMD EPYC).", "RPA+ single point, in the DFT code, 6 runs (2 to 64 atoms): 34 to 2,331 s each on 32 vCPUs (Intel Xeon).", "CCSD(T) within RPA+ single point, in the DFT code, 3 runs (2 to 64 atoms): 201 to 3,471 s each on 32 vCPUs (Intel Xeon)."]}